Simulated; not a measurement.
{"title": "The residual resistivity of amorphous Cu20Si80", "composition, at.%": {"Cu": 20.0, "Si": 80.0}, "series": ["The residual resistivity of amorphous Cu–Si"], "method": "The Kubo–Greenwood formula, summed by our own script on the levels and velocities of plane-wave PAW DFT in VASP 6.6.1, in r²SCAN, PBEsol and LDA, all on structures that PBEsol relaxed at 400 eV on 2×2×2 k-points. Each method has one self-consistent run on each cell, on 8 other inequivalent k-points, at 400 eV, with a Gaussian smearing of 0.1 eV and the PBE PAW datasets Si and Cu. The runs have no spin, and no moments were tried. A periodic cell conducts perfectly by itself, so each one's conductivity, as a mean over directions, was summed with an added scattering rate η of 0.1 to 0.5 eV (a Lorentzian's half width), and fitted to 1/(ρ + aη) + cη. The result is the cells' mean ρ, and the extrapolation is our own. The atoms are at rest, so it leaves out phonons, as well as grain boundaries, surfaces, spin–orbit coupling and localisation beyond the cell.", "structures found by": "Three glasses of 140 atoms in a cube were quenched on the learned potential PET-MAD-XS, which has no spin, with every mass set to 40 u. Each random packing was held at 2400 K for 4 ps, cooled to 720 K at a fixed volume, in 20 ps, and then further at zero pressure. The learned potential PET-MAD relaxed its atoms, and PBEsol then relaxed those and its volume. That is a far faster quench than any real one, and a deposited film may be less dense, differently ordered, partly crystalline or of several phases.", "our tests": "We haven't tested the size of the glass's cell, or the speed of its quench.", "lab check": "This method missed its lab check on glasses. r²SCAN (or PBEsol, for one with moments) was off by a factor of 1.5 on average, where our limit for passing is 1.35, against the measured resistivities of 14 amorphous alloys of transition metals with Si, Al or N. It was too low for 12 of them, and sevenfold too low for the richest in Si. It also put two of Ti with Si in the wrong order, among three pairs that differ only in composition. All were of two elements, only one had N, and none had Cu, Ru, Rh, Ir, B, C, O or two transition metals.", "doubts": ["In our lab check, glasses with 65% of Si or more came out too low, by up to sevenfold.", "Some of these results are doubtful; see the notes after them."], "results": {"r²SCAN": {"the residual resistivity, in µΩ·cm": 600, "the same from each cell alone, µΩ·cm": [556, 775, 468], "the same from η of 0.2 to 0.6 eV, µΩ·cm": 569, "states at the Fermi level, per eV and atom": 0.17}, "PBEsol": {"the residual resistivity, in µΩ·cm": 483, "the same from each cell alone, µΩ·cm": [444, 605, 399], "the same from η of 0.2 to 0.6 eV, µΩ·cm": 454, "states at the Fermi level, per eV and atom": 0.19}, "LDA": {"the residual resistivity, in µΩ·cm": 483, "the same from each cell alone, µΩ·cm": [450, 600, 400], "the same from η of 0.2 to 0.6 eV, µΩ·cm": 454, "states at the Fermi level, per eV and atom": 0.19}}, "the methods' range, as % of their mean": 22, "each element's rough share of the states at the Fermi level within the atoms' spheres, in r²SCAN, %": {"Cu": 39, "Si": 61}, "the relaxed cells, in PBEsol": {"density, g/cm³": 3.36, "shortest and typical distance from an atom of the first element to the nearest of the second, Å": {"Cu–Cu": [2.39, 2.5], "Cu–Si": [2.27, 2.35], "Si–Si": [2.27, 2.34]}}, "the first cell": {"vectors, Å": [[13.423, 0.0, 0.0], [0.0, 13.423, 0.0], [0.0, 0.0, 13.423]], "atoms, Å": [["Si", 2.92, 2.14, 0.15], ["Si", 9.19, 7.17, 10.3], ["Si", 2.86, 6.4, 12.12], ["Si", 0.6, 4.43, 5.19], ["Si", 5.34, 1.61, 5.82], ["Si", 11.81, 11.75, 6.8], ["Si", 11.34, 10.25, 10.51], ["Si", 0.8, 11.43, 6.54], ["Si", 8.95, 5.86, 8.39], ["Si", 3.83, 11.3, 4.11], ["Si", 7.88, 0.55, 8.43], ["Si", 7.88, 10.69, 5.45], ["Si", 6.79, 8.58, 7.96], ["Si", 6.82, 6.29, 7.44], ["Si", 13.07, 8.48, 12.91], ["Si", 3.91, 3.14, 2.06], ["Si", 5.78, 5.94, 3.58], ["Si", 8.19, 3.77, 11.61], ["Si", 5.9, 13.24, 7.34], ["Si", 0.08, 2.65, 3.67], ["Si", 5.44, 3.92, 8.83], ["Si", 10.01, 10.76, 2.68], ["Si", 13.2, 0.32, 10.0], ["Si", 12.89, 6.26, 11.84], ["Si", 3.26, 0.82, 10.22], ["Si", 4.34, 3.58, 6.74], ["Si", 10.78, 13.31, 5.42], ["Si", 3.62, 5.14, 10.12], ["Si", 1.99, 5.7, 3.79], ["Si", 5.85, 10.63, 0.64], ["Si", 10.47, 5.03, 6.79], ["Si", 8.23, 9.25, 10.9], ["Si", 7.63, 2.59, 5.87], ["Si", 2.18, 10.78, 1.02], ["Si", 5.97, 8.72, 10.24], ["Si", 2.08, 7.82, 4.74], ["Si", 5.76, 11.64, 5.59], ["Si", 1.61, 12.1, 4.46], ["Si", 9.87, 3.11, 13.08], ["Si", 11.0, 9.54, 6.98], ["Si", 0.31, 2.7, 12.43], ["Si", 5.04, 9.52, 6.64], ["Si", 10.68, 6.97, 2.09], ["Si", 9.14, 12.21, 4.23], ["Si", 5.31, 11.98, 12.15], ["Si", 13.12, 5.36, 9.65], ["Si", 9.94, 8.6, 3.54], ["Si", 8.21, 10.88, 1.11], ["Si", 1.3, 12.5, 13.03], ["Si", 10.42, 5.85, 11.92], ["Si", 0.22, 8.74, 3.65], ["Si", 10.24, 0.82, 0.1], ["Si", 10.64, 4.82, 3.06], ["Si", 7.84, 6.14, 5.24], ["Si", 1.98, 3.65, 6.96], ["Si", 5.03, 5.66, 5.85], ["Si", 0.59, 1.05, 0.68], ["Si", 5.66, 8.32, 0.77], ["Si", 2.13, 7.46, 7.09], ["Si", 11.94, 0.42, 1.64], ["Si", 9.3, 9.51, 12.99], ["Si", 11.42, 1.42, 3.72], ["Si", 6.4, 2.31, 11.98], ["Si", 1.77, 1.0, 4.59], ["Si", 6.07, 2.07, 3.07], ["Si", 7.12, 0.06, 12.1], ["Si", 3.43, 13.39, 12.49], ["Si", 11.96, 11.5, 1.62], ["Si", 11.56, 2.54, 11.38], ["Si", 8.72, 9.94, 7.52], ["Si", 3.82, 5.43, 2.42], ["Si", 2.45, 9.86, 10.24], ["Si", 4.68, 10.71, 10.25], ["Si", 11.73, 8.3, 5.11], ["Si", 7.47, 2.85, 8.23], ["Si", 4.32, 11.52, 8.05], ["Si", 8.78, 13.11, 10.42], ["Si", 1.32, 2.12, 10.38], ["Si", 10.97, 0.25, 11.32], ["Si", 1.64, 4.15, 9.22], ["Si", 6.88, 4.79, 1.61], ["Si", 5.91, 8.27, 3.13], ["Si", 7.78, 0.26, 3.0], ["Si", 11.57, 10.3, 12.94], ["Si", 4.19, 11.83, 1.85], ["Si", 0.53, 10.91, 2.73], ["Si", 1.06, 4.92, 13.1], ["Si", 12.41, 6.08, 5.97], ["Si", 11.5, 3.64, 9.32], ["Si", 3.63, 7.15, 0.8], ["Si", 9.24, 10.95, 9.59], ["Si", 9.39, 1.23, 6.76], ["Si", 12.44, 3.9, 1.91], ["Si", 12.92, 7.59, 1.69], ["Si", 7.81, 8.51, 4.49], ["Si", 9.15, 2.27, 3.46], ["Si", 9.02, 3.85, 1.74], ["Si", 12.32, 8.75, 8.74], ["Si", 0.01, 6.85, 7.92], ["Si", 0.64, 5.59, 1.88], ["Si", 7.22, 6.65, 0.17], ["Si", 5.92, 2.77, 0.81], ["Si", 1.67, 1.31, 6.93], ["Si", 11.2, 2.78, 7.04], ["Si", 2.2, 12.64, 8.35], ["Si", 4.13, 8.99, 4.51], ["Si", 9.48, 7.25, 0.15], ["Si", 4.51, 2.76, 10.68], ["Si", 7.34, 5.93, 11.29], ["Si", 1.13, 9.56, 7.88], ["Si", 8.27, 13.18, 0.72], ["Si", 9.15, 3.83, 9.5], ["Cu", 11.91, 4.28, 13.04], ["Cu", 6.6, 10.9, 3.05], ["Cu", 13.16, 2.16, 8.31], ["Cu", 3.94, 1.65, 3.94], ["Cu", 13.35, 13.26, 7.71], ["Cu", 12.69, 10.56, 4.89], ["Cu", 5.31, 7.09, 12.04], ["Cu", 3.6, 7.6, 10.18], ["Cu", 12.84, 1.59, 5.75], ["Cu", 1.1, 10.3, 12.24], ["Cu", 3.87, 0.89, 7.89], ["Cu", 1.98, 1.84, 2.38], ["Cu", 0.18, 10.39, 9.83], ["Cu", 1.63, 12.24, 10.61], ["Cu", 3.39, 9.15, 8.21], ["Cu", 11.41, 7.93, 10.92], ["Cu", 5.5, 13.14, 3.56], ["Cu", 5.68, 6.19, 9.65], ["Cu", 7.09, 4.04, 3.99], ["Cu", 1.85, 8.55, 0.42], ["Cu", 3.05, 3.98, 12.12], ["Cu", 11.65, 12.16, 9.17], ["Cu", 1.41, 8.04, 11.36], ["Cu", 4.37, 0.68, 1.45], ["Cu", 10.29, 6.38, 4.76], ["Cu", 4.33, 6.96, 7.71], ["Cu", 12.69, 11.99, 11.58], ["Cu", 9.27, 4.16, 4.96]]}, "notes_on_the_results": {"doubts": ["In r²SCAN the cells differ so much that the value is over 15% unsure.", "In r²SCAN, PBEsol and LDA the cells have so few levels near the Fermi level that the extrapolation is doubtful.", "Above about 300 µΩ·cm, localisation and the functionals' too small gaps matter, so the true value may be far higher.", "A relaxation stopped early, with forces of up to 0.56 eV/Å and pressures of up to 0.2 GPa."]}, "run_times": ["melting and quenching, on the learned potential PET-MAD-XS, 3 runs (140 atoms): 1,240 to 1,252 s each on 4 vCPUs (AMD EPYC).", "relaxations with the learned potential PET-MAD, and not DFT, 3 runs (140 atoms): 24 to 46 s each on 4 vCPUs (AMD EPYC).", "PBEsol relaxation, in VASP, 7 runs (140 atoms): 1,116 to 2,150 s each on 32 vCPUs (AMD EPYC, Intel Xeon).", "r²SCAN single point with optical matrix elements, in VASP, 3 runs (140 atoms): 792 to 1,760 s each on 32 vCPUs (AMD EPYC, Intel Xeon).", "PBEsol single point with optical matrix elements, in VASP, 3 runs (140 atoms): 516 to 745 s each on 32 vCPUs (AMD EPYC).", "LDA single point with optical matrix elements, in VASP, 3 runs (140 atoms): 915 to 1,092 s each on 32 vCPUs (AMD EPYC)."]}